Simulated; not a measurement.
{"formula": "K2HoYSe4", "space_group": "P2/m", "property": "Bader charges", "method": {"name": "r²SCAN+rVV10, with Bader's analysis of the density", "program": "our DFT code", "known_error": "In our tests on ten compounds of lanthanides with 4f in the core, our DFT code's charge on the lanthanide was 0.03 to 0.08 e higher than VASP's, and no other element's differed by more."}, "notes": ["A Bader charge is not an oxidation state: in a salt it's usually smaller, and in an alloy it also counts how the atoms share the space.", "Our own script averages the atoms' charges, and gives any maximum of the density on a bond between two like atoms of a non-metal or metalloid to those atoms.", "The remaining notes are on the crystal's structure and ground state.", "Ho is calculated as trivalent, with its 4f electrons held in the core, so their moment and levels are left out. Its PAW file is pslibrary's, regenerated with an added f projector that was set by agreement with VASP.", "The gap in r²SCAN+rVV10 is usually too narrow, but the 4f levels that are left out, above all Pr's and Tb's, can really lie inside a wide gap, and make the real one narrower still."], "values": {"mean_charges_e": {"K": 0.8, "Ho": 1.91, "Y": 1.98, "Se": -1.37}, "mean_basin_volumes_Å3": {"K": 21.1, "Ho": 16.1, "Y": 15.2, "Se": 38.2}}, "structure": {"cell": {"a": 7.21, "b": 4.161, "c": 7.926, "beta": 107.66}, "sites": [["K", "1a", 0, 0, 0], ["K", "1e", 0.5, 0.5, 0], ["Ho", "1f", 0, 0.5, 0.5], ["Y", "1g", 0.5, 0, 0.5], ["Se", "2m", 0.2342, 0, 0.707], ["Se", "2n", 0.2624, 0.5, 0.2923]], "relaxed_in": "r²SCAN+rVV10", "starting_structure": "a calculated one from the Alexandria database"}, "ground_state": {"method": "r²SCAN+rVV10", "program": "our DFT code", "energy_above_hull_meV_per_atom": 0, "magnetic_order_without_4f_moments": "none"}, "run_times": {"this_property": ["Our DFT code, r²SCAN+rVV10 single point with Bader charges (8 atoms, 168 k-points): 28 s on 4 vCPUs (Intel Xeon)."]}}